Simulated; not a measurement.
{"formula": "VRhAu", "space_group": "Cmcm", "property": "optical response and colour of a metal", "method": {"name": "r²SCAN", "program": "dft", "known_error": "In our tests on 21 metals, its reflectance near 633 nm missed the measured one by 4 percentage points in the median, but by 19 to 28 in copper, TiN and AuAl₂, and in an earlier test by 38 in VN."}, "notes": ["The spectrum is that of independent particles, without local fields or spin–orbit coupling. The free electrons' damping isn't calculated, but taken as 0.1 eV. The transitions between bands are smeared by 0.1 eV, and their lifetimes, which would smooth peaks and dips, are left out.", "A reflectance is a flat surface's at normal incidence, and the colour is that of its mirror reflection in daylight. They and ε are means over polarisations. The film is free-standing and has that mean ε, and the sunlight is AM1.5G. The sphere is far smaller than the wavelength, and a value for a range is a mean over photon energy.", "r²SCAN puts the filled d bands of Au too high, so any transitions from them begin too low, in a true metal by some tenths of an eV.", "The lowest plasmon is taken as the first energy at which ε₁ rises through zero with an ε₂ under 2, or under 5 if that zero is sharp. The strongest peak of energy loss can lie far higher. Over 8 eV ε₁ often grazes zero, so the plasmon can be many eV wide, and another zero could have counted. Its energy hasn't been tested against measurement."], "values": {"unscreened_plasma_energy_of_free_electrons_eV": 4.55, "least_unscreened_plasma_energy_over_polarisations_eV": 3.06, "polarisation_of_plasmon_and_onset": "along a", "lowest_plasmon_eV": 10.42, "interband_onset_eV": null, "reflectance_percent": {"450 nm": 61, "550 nm": 61, "633 nm": 63, "650 nm": 62}, "permittivity_at_633_nm": {"ε1": 1.6, "ε2": 37}, "interband_ε2": {"0.5 eV": 57, "0.75 eV": 40, "1 eV": 31, "1.25 eV": 33, "1.5 eV": 40, "2 eV": 36, "3 eV": 24, "5 eV": 9.0}, "colour_CIELAB": {"L*": 83, "a*": 1, "b*": 0, "C*": 1}, "sunlight_absorbed_by_an_opaque_piece_percent": 38, "daylight_through_a_10_nm_film_percent": 12, "width_of_hyperbolic_range_eV": 0.0, "absorption_of_a_small_sphere_in_water_um2_per_um3": {"400 to 700 nm": 8.8, "700 to 1350 nm": 3.3}, "mean_interband_ε2_from_800_to_2500_nm": 38}, "structure": {"cell": {"a": 2.761, "b": 16.605, "c": 3.924}, "sites": [["V", "4c", 0, 0.0429, 0.25], ["Rh", "4c", 0, 0.4031, 0.25], ["Au", "4c", 0, 0.2017, 0.25]], "relaxed_in": "r²SCAN", "starting_structure": "a calculated one from the Alexandria database"}, "ground_state": {"method": "r²SCAN", "program": "dft", "energy_above_hull_meV_per_atom": 74, "magnetic_order": "none"}, "notes_on_the_results": {"notes": ["The free electrons' plasma energy is 4.55 eV (5.8 along a, 3.1 along b and 4.4 along c). The plasmon is given for light polarised along a, where the crystal conducts best. That polarisation's ε₁ first rises through zero at 1.13 eV, but with an ε₂ of 20 that is too damped to count as a plasmon. The lowest zero that is sharp, or has little loss, is the plasmon at 10.42 eV.", "Up to 8 eV, the mean ε₂ of the transitions between bands has a local peak of 42 at 1.6 eV. For light polarised along a, the ε₂ of the transitions between bands is already over 1 at 0.3 eV, the lowest energy that is looked at, so no onset is given. A clear window, in which it stays under 1 just above the plasmon, is looked for only where the plasmon lies under 5 eV.", "At 633 nm, by axis, ε is 6.0 + 39i along a, 3.8 + 34i along b and −5.0 + 39i along c. Depending on the polarisation, it reflects 62% along a, 60% along b and 66% along c, a contrast of 6 points.", "The absorption of a small sphere of it in water has no strong, clear peak between 0.5 and 5 eV, but rises to 57 μm² per μm³ by 5 eV. The sphere's plasmon needs ε₁ near −3.5 and a small ε₂.", "From 1.73 eV to 2.84 eV, ε₁ is negative for one polarisation and positive for another, and that is the widest of several such stretches. But to count as hyperbolic it has to be larger in size than ε₂ in both, and no such range is 0.05 eV wide. Within that stretch it comes nearest at 2.64 eV, where ε is −3.5 + 29i along a, 4.8 + 26i along b and −11 + 26i along c."]}, "run_times": {"this_property": ["r²SCAN single point with independent-particle optics (6 atoms, 720 k-points, 360-point k-mesh for the optics, 100 bands, k·p interpolation between the k-points): 71 s on 4 vCPUs (AMD EPYC)."]}}